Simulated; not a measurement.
{"formula": "BaRhOF4", "space_group": "Pbcm", "property": "relaxed structure and formation energy", "method": {"name": "r²SCAN", "program": "dft", "known_error": "On oxides and halides in our tests, it missed measured formation enthalpies by 0.07 eV per atom and volumes by 1% on average. Its competing phases and elements may have used any of our builds. Put on one zero, their energies agreed within 0.13 meV per atom in nine of ten, but about one magnetic run in fifty ended in another state."}, "notes": ["A learned potential took the relaxation's first steps, and DFT finished it. No distortion of lower symmetry was looked for, except any that an order of spins or orbitals brings, so the crystal may be unstable against one.", "The hull is built from a list of measured and predicted phases of these elements, in the same method. Most of those were relaxed by a learned potential and then loosely by DFT, which in a few left the potential's cell as it was.", "In our tests the cohesive energies of 22 transition metals missed by 0.4 eV per atom on average, and a compound carries its elements' errors in proportion.", "The states at the Fermi level are averaged over about 0.1 eV.", "A label such as F1 counts that element's sites, in the structure's order.", "The formation energy is relative to bcc Ba, fcc Rh, O₂ molecules and F₂ molecules.", "Our list of phases has no other structure of this formula, so none was compared.", "Without a U, r²SCAN can turn an insulating oxide or halide with moments into a metal.", "The calculation leaves out spin–orbit coupling, which is strong on Rh, and can change or remove the moments, and with them the order and any gap.", "r²SCAN can give a metal moments that are too large, or that the real one lacks, and can choose the wrong order."], "caution": "Some of these results are doubtful; see the notes after them.", "values": {"formation_energy_eV_per_atom": -2.681, "energy_above_hull_meV_per_atom": 0, "cohesive_energy_eV_per_atom": 4.66, "band_gap_eV": 0.0, "states_at_fermi_level_per_eV_per_atom": 0.11, "unenhanced_sommerfeld_coefficient_mJ_per_K2_per_mol_of_atoms": 0.26, "density_g_per_cm3": 5.59, "volume_Å3_per_atom": 14.1, "magnetic_order": "ferromagnetic", "kind_of_order_is_decided_in_this_method": false, "net_moment_μB_per_formula_unit": 1.0, "dimensions_of_bonding": 3, "is_polar": false, "nearest_neighbours_Å": {"Rh–O": 1.89, "Rh–F": 1.93, "Ba–F": 2.58}, "neighbours": {"Ba": "10 F at 2.58 to 3.25 Å and 2 O at 2.95 Å [BaF₁₀O₂ cuboctahedron; 2 more F at 3.69 Å]", "Rh": "2 O at 1.89 Å and 4 F (1 at 1.93 and 3 at 1.99 Å) [RhO₂F₄ octahedron, angles 83 to 96°]", "O": "2 Rh at 1.89 Å (130° apart) and 2 Ba at 2.95 Å", "F1": "1 Rh at 1.99 Å and 3 Ba (2 at 2.82 and 1 at 3.09 Å)", "F2": "1 Rh at 1.93 Å and 1 Ba at 2.58 Å", "F3": "1 Rh at 1.99 Å and 3 Ba (1 at 2.70, 1 at 2.78 and 1 at 3.25 Å)"}, "shortest_distances_of_other_pairs_Å": {"Rh–Rh": 3.42, "Ba–Rh": 3.71}, "lowest_mixture_of_other_formulas": [{"formula": "BaRhF6", "space_group": "R-3", "share_of_atoms": 0.571, "formation_energy_eV_per_atom": -2.759, "structure_is_by_analogy": true}, {"formula": "RhO2", "space_group": "P4_2/mnm", "share_of_atoms": 0.214, "formation_energy_eV_per_atom": -0.956, "structure_is_from": "the Materials Project"}, {"formula": "BaF2", "space_group": "Fm-3m", "share_of_atoms": 0.214, "formation_energy_eV_per_atom": -4.183, "structure_is_from": "the Materials Project"}], "energy_above_that_mixture_meV_per_atom": -3}, "structure": {"cell": {"a": 5.227, "b": 13.775, "c": 5.483}, "sites": [["Ba", "4d", 0.236, 0.0928, 0.25], ["Rh", "4d", 0.1946, 0.8242, 0.25], ["O", "4c", 0.9574, 0.25, 0], ["F", "4d", 0.1095, 0.4112, 0.25], ["F", "4d", 0.4852, 0.2548, 0.25], ["F", "8e", 0.3248, 0.5806, 0.5059]], "relaxed_in": "r²SCAN", "before_relaxation": {"source": "a guess, made by putting other elements into another crystal's structure, and relaxing or resizing it with learned potentials", "space_group": "Pbcm", "cell": {"a": 5.23, "b": 13.782, "c": 5.475}, "sites": [["Ba", "4d", 0.2319, 0.0915, 0.25], ["Rh", "4d", 0.1967, 0.824, 0.25], ["O", "4c", 0.951, 0.25, 0], ["F", "4d", 0.1123, 0.4106, 0.25], ["F", "4d", 0.4785, 0.2555, 0.25], ["F", "8e", 0.3233, 0.5797, 0.505]]}}, "notes_on_the_results": {"notes": ["Another state ties with parallel spins, which are shown by convention.", "Through its 2 O and 10 F, Ba shares faces with 2 Ba and 3 Rh, edges with 4 Ba and 1 Rh, and corners with 4 Ba and 3 Rh. Through its 2 O and 4 F, Rh shares faces with 3 Ba, an edge with 1 Ba, and corners with 3 Ba and 2 Rh (Rh–O–Rh 130°).", "The relaxed crystal is itself among the listed phases, one built by analogy with a form of BaTiOF₄.", "The magnetic order is undecided, since the lowest states are too close to rank with confidence.", "Its Fermi level lies about 1.1 eV below a gap of about 1.1 eV, with 4 holes between them for every 28 atoms."]}, "run_times": {"relaxation_and_ground_state": ["The learned potential PET-MAD, first guess at the structure, which DFT may not use (28 atoms): 14 s on 4 vCPUs (AMD EPYC).", "r²SCAN single point, 2 runs (28 atoms): 30 s (36 k-points, spin-polarised) and 30 s (72 k-points, light settings) on 4 vCPUs (AMD EPYC).", "r²SCAN single point, 24 runs (spin-polarised): from 14 s (28 atoms, 96 k-points, light settings) to 2.6 min (28 atoms, 288 k-points) on 16 vCPUs (AMD EPYC), summing to 18 min.", "r²SCAN relaxation, 4 runs (spin-polarised): from 32 s (28 atoms, 100 k-points, 5 steps) to 84 s (56 atoms, 32 k-points, 6 steps) on 16 vCPUs (AMD EPYC), summing to 4.2 min.", "r²SCAN single point with band energies, 2 runs (28 atoms, 288 k-points, spin-polarised): 47 s (bands at 23 k-points) and 59 s (bands at 124 k-points) on 16 vCPUs (AMD EPYC).", "Together these used 6.5 vCPU-hours."]}}